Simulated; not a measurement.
{"material": "amorphous SiO₂/largely crystalline HfO₂ with an oxide layer of 75% Ag and 25% Mg", "family": "dipole layers between amorphous silica and largely crystalline hafnia", "design": {"dopant": "Mg", "codopant": "Ag", "share": 75}, "added_cations_1e14_per_cm2": {"Ag": 5.44, "Mg": 1.81}, "method": "Learned potentials made this structure. NEP89 quenched the two films, and PET-MAD relaxed them, and then, with every mass set to 25 u, melted the middle of the stack at 5000 K, held it at 3200 K for 4.5 ps, cooled it to 1400 K in 9 ps and then to 100 K, and relaxed it. r²SCAN at 500 eV (PAW, Γ point, dipole correction) then relaxed it for up to 12 steps, towards 0.12 eV/Å. Atoms tagged 0 stayed where the potentials put them, and those tagged 2 moved as one body. The undoped stacks' and crystalline oxides' values were calculated beforehand in the DFT code, with the same PAW files. A threshold shift is the vacuum step of a blank, which is the same stack with a layer of HfO₂, less this stack's.", "check_against_measurements": "This method missed its check: for six elements, differences between mean shifts were 0.32 V off, where 0.25 was allowed and predicting no change gives 0.44. That supports a large change's direction, and not its size. The other quantities are unchecked. No measured shift was compared for Ag.", "limits": "There is no silicon channel, gate metal or fixed charge, and the layer was put at the interface by hand. The potentials have no explicit long-range electrostatics. PET-MAD's energies favour large dipoles more than r²SCAN's do, so it probably exaggerates differences between layers. The slab's free faces can set its gap. The melt's height is fixed by an assumed volume for each oxide, which the added thickness mostly repeats.", "note": "This is one small glass. Its step scatters from glass to glass by 0.6 to 1.2 V, depending on the layer, so only the mean of many is a prediction. A state's shares are as the DFT code divides it among the atoms, and another division would give other shares.", "zero_of_the_shifts": "The blank only adds HfO₂ to HfO₂, which should shift nothing, yet its vacuum step lies 0.26 ± 0.05 V from that of the stack with no layer, for an unknown cause. So the zero of these shifts is unsure by about that much, and those from the blank were mostly more negative than the measured ones.", "threshold_shift_of_all_cells_V": {"mean": -0.831, "standard_error": 0.078, "cells": 123, "mean_from_the_stack_with_no_layer": -0.569}, "r2SCAN": {"vacuum_step_hafnia_less_silica_eV": -0.931, "slab_gap_eV": 2.949, "highest_filled_state_shares": {"O": 0.37, "Si": 0.0, "Hf": 0.02, "Ag": 0.6, "Mg": 0.0}, "lowest_empty_state_shares": {"O": 0.49, "Si": 0.03, "Hf": 0.09, "Ag": 0.38, "Mg": 0.02}, "threshold_shift_V": -0.589, "largest_force_left_eV_per_angstrom": 0.043, "dopants": {"Ag": {"effective_coordination_number": 2.68, "oxygen_bond_angstrom": 2.267, "share_of_its_oxygens_on_Si": 0.38, "share_of_its_oxygens_on_Hf": 0.62}, "Mg": {"effective_coordination_number": 4.31, "oxygen_bond_angstrom": 2.018, "share_of_its_oxygens_on_Si": 0.44, "share_of_its_oxygens_on_Hf": 0.67}}, "Si_O_Si_bridges": 46, "oxygens_on_one_Si": 5, "O_O_bonds": 0}, "structure_from_the_learned_potentials": {"cell_angstrom": [10.5, 10.5, 28.0], "elements": "O Si O Si O O O Si O O Si Si O O Si Si O Si O Si O O O O O O Si O O Si Si O Si O O O O O O O O O Si O Si Si Si Si O O O O O O O O Si Si O O O O Si Si O O Si O O O O Si O O Hf O Hf O O O O O O O Hf Hf O Hf O O O O O O O O O O O Hf O Hf O O O Hf Hf O Hf O Hf O O O O Hf O O O O O Hf Hf Hf O Hf O Hf O O O O O Hf Hf O Hf Hf Hf O Hf O Hf O Ag O Ag Ag Ag O O Ag O O Mg Ag Mg", "tags": "1001101011100111000101100011100111001000000110010111100010001011001111101211211111111112221221112222222121112221222121212221111122212112222111221111111111111", "positions_angstrom": [[5.759, 1.139, 11.884], [8.084, 5.656, 6.437], [2.458, 1.23, 7.634], [0.613, 2.28, 13.201], [4.095, 6.107, 9.756], [4.621, 7.228, 5.342], [2.431, 3.212, 9.68], [8.967, 0.831, 7.022], [4.09, 7.142, 12.096], [5.783, 8.224, 10.322], [2.789, 3.391, 11.241], [7.81, 8.662, 6.639], [7.625, 8.585, 8.272], [8.454, 6.829, 10.46], [3.133, 6.342, 11.048], [6.635, 9.196, 9.368], [8.011, 5.58, 8.066], [2.859, 3.557, 5.604], [8.404, 7.239, 6.11], [8.316, 6.656, 12.082], [5.014, 1.647, 7.08], [9.266, 7.621, 12.947], [9.954, 3.187, 12.554], [6.356, 9.006, 6.007], [0.539, 3.223, 7.802], [4.599, 8.04, 7.806], [5.813, 2.545, 11.087], [9.23, 4.378, 10.108], [6.724, 6.912, 12.424], [5.016, 5.669, 5.756], [3.93, 6.607, 8.232], [7.437, 10.258, 10.223], [1.227, 7.397, 9.055], [2.578, 4.963, 11.676], [9.648, 1.973, 6.073], [4.716, 5.544, 7.334], [1.536, 0.764, 10.002], [10.43, 6.488, 8.79], [6.643, 5.344, 5.672], [5.637, 10.237, 8.596], [2.336, 6.854, 7.99], [2.965, 3.714, 7.216], [6.07, 1.26, 8.227], [7.016, 3.495, 11.607], [5.538, 7.857, 11.896], [10.417, 3.417, 6.283], [4.815, 8.59, 6.276], [8.559, 0.429, 11.128], [9.85, 0.458, 8.316], [9.889, 10.043, 10.848], [7.956, 0.025, 12.66], [1.97, 2.485, 12.307], [1.851, 7.206, 10.564], [3.967, 4.629, 5.01], [7.546, 1.38, 7.58], [0.984, 8.976, 8.882], [6.296, 0.125, 13.017], [3.644, 0.997, 6.492], [3.87, 9.921, 6.061], [9.304, 4.615, 6.053], [4.387, 3.213, 11.433], [1.226, 3.705, 5.301], [9.039, 5.794, 9.334], [8.735, 3.58, 11.477], [8.76, 9.914, 6.234], [3.258, 1.998, 5.245], [0.352, 10.37, 9.494], [5.558, 9.208, 12.757], [5.899, 2.238, 9.496], [8.578, 5.104, 12.485], [8.733, 1.969, 10.837], [2.073, 2.758, 8.168], [9.126, 9.726, 15.35], [3.385, 9.243, 21.169], [8.873, 3.544, 17.274], [8.641, 7.928, 19.224], [1.633, 8.129, 21.454], [1.411, 7.953, 19.268], [5.939, 0.556, 14.497], [0.165, 2.459, 17.26], [5.453, 5.446, 18.084], [8.571, 2.088, 15.794], [5.049, 2.845, 19.337], [0.936, 2.652, 14.777], [3.434, 1.605, 18.778], [1.61, 9.115, 17.51], [3.032, 3.217, 17.269], [10.383, 0.216, 22.557], [8.632, 4.313, 22.983], [5.131, 4.312, 22.99], [7.184, 10.396, 17.725], [8.635, 1.507, 22.932], [1.635, 9.567, 22.981], [3.557, 8.809, 17.156], [5.603, 3.674, 15.276], [1.996, 5.485, 15.065], [10.382, 9.243, 21.168], [8.632, 9.565, 22.983], [5.132, 6.756, 22.933], [3.384, 5.463, 22.559], [10.38, 1.466, 20.972], [3.385, 0.212, 22.56], [1.63, 6.757, 22.926], [9.86, 4.709, 16.061], [1.629, 1.508, 22.929], [0.172, 1.369, 18.96], [10.396, 6.613, 18.8], [6.9, 7.864, 17.197], [6.883, 0.214, 22.559], [3.385, 3.993, 21.168], [8.631, 2.877, 21.457], [4.987, 0.168, 19.23], [6.879, 3.994, 21.17], [3.385, 1.466, 20.977], [5.133, 9.564, 22.986], [1.318, 4.195, 16.336], [6.878, 6.717, 20.977], [6.907, 3.045, 17.495], [6.88, 9.245, 21.167], [1.699, 2.612, 19.428], [10.382, 6.715, 20.973], [8.632, 8.128, 21.457], [6.881, 5.462, 22.561], [10.318, 0.964, 15.643], [4.982, 1.525, 17.154], [8.666, 8.986, 17.156], [1.125, 5.248, 18.095], [5.338, 9.198, 17.898], [1.636, 4.315, 22.983], [3.384, 6.716, 20.975], [5.136, 1.507, 22.935], [8.716, 2.292, 19.17], [8.634, 6.754, 22.927], [4.981, 3.751, 17.177], [6.941, 6.566, 18.817], [10.384, 3.991, 21.168], [5.133, 8.126, 21.458], [1.634, 2.877, 21.456], [10.384, 5.463, 22.556], [10.4, 7.819, 17.133], [6.624, 1.489, 18.837], [5.368, 7.91, 19.344], [5.132, 2.876, 21.46], [6.881, 1.468, 20.975], [3.22, 5.79, 18.872], [0.051, 0.753, 13.52], [3.673, 0.405, 15.352], [3.464, 10.369, 9.644], [7.062, 4.491, 13.983], [10.046, 10.396, 17.726], [1.537, 10.378, 15.91], [3.872, 4.741, 14.532], [1.938, 0.198, 18.718], [8.584, 5.336, 18.489], [9.522, 9.483, 13.425], [0.067, 6.195, 14.179], [6.608, 1.85, 15.717]]}, "structure_after_r2SCAN": {"cell_angstrom": [10.5, 10.5, 28.0], "elements": "O Si O Si O O O Si O O Si Si O O Si Si O Si O Si O O O O O O Si O O Si Si O Si O O O O O O O O O Si O Si Si Si Si O O O O O O O O Si Si O O O O Si Si O O Si O O O O Si O O Hf O Hf O O O O O O O Hf Hf O Hf O O O O O O O O O O O Hf O Hf O O O Hf Hf O Hf O Hf O O O O Hf O O O O O Hf Hf Hf O Hf O Hf O O O O O Hf Hf O Hf Hf Hf O Hf O Hf O Ag O Ag Ag Ag O O Ag O O Mg Ag Mg", "tags": "1001101011100111000101100011100111001000000110010111100010001011001111101211211111111112221221112222222121112221222121212221111122212112222111221111111111111", "positions_angstrom": [[5.84, 1.237, 11.917], [8.084, 5.656, 6.437], [2.458, 1.23, 7.634], [0.772, 2.352, 13.088], [4.124, 6.134, 9.755], [4.621, 7.228, 5.342], [2.499, 3.232, 9.651], [8.967, 0.831, 7.022], [4.157, 7.181, 12.092], [5.835, 8.244, 10.333], [2.905, 3.458, 11.192], [7.81, 8.662, 6.639], [7.625, 8.585, 8.272], [8.451, 6.85, 10.43], [3.179, 6.393, 11.05], [6.66, 9.222, 9.372], [8.011, 5.58, 8.066], [2.859, 3.557, 5.604], [8.404, 7.239, 6.11], [8.401, 6.711, 12.058], [5.014, 1.647, 7.08], [9.398, 7.685, 12.856], [10.126, 3.268, 12.436], [6.356, 9.006, 6.007], [0.539, 3.223, 7.802], [4.599, 8.04, 7.806], [5.908, 2.616, 11.072], [9.287, 4.393, 10.051], [6.821, 6.99, 12.457], [5.016, 5.669, 5.756], [3.93, 6.607, 8.232], [7.473, 10.312, 10.186], [1.23, 7.398, 9.057], [2.621, 5.005, 11.648], [9.648, 1.973, 6.073], [4.716, 5.544, 7.334], [1.537, 0.794, 9.97], [10.43, 6.488, 8.79], [6.643, 5.344, 5.672], [5.637, 10.237, 8.596], [2.336, 6.854, 7.99], [2.965, 3.714, 7.216], [6.07, 1.26, 8.227], [7.124, 3.558, 11.562], [5.61, 7.9, 11.912], [10.417, 3.417, 6.283], [4.815, 8.59, 6.276], [8.607, 0.459, 11.097], [9.85, 0.458, 8.316], [9.924, 10.047, 10.831], [8.036, 0.043, 12.622], [2.143, 2.484, 12.222], [1.886, 7.245, 10.561], [3.967, 4.629, 5.01], [7.546, 1.38, 7.58], [0.984, 8.976, 8.882], [6.395, 0.174, 12.997], [3.644, 0.997, 6.492], [3.87, 9.921, 6.061], [9.304, 4.615, 6.053], [4.506, 3.344, 11.376], [1.226, 3.705, 5.301], [9.041, 5.808, 9.32], [8.837, 3.622, 11.436], [8.76, 9.914, 6.234], [3.258, 1.998, 5.245], [0.365, 10.373, 9.473], [5.608, 9.282, 12.73], [5.935, 2.244, 9.491], [8.71, 5.163, 12.435], [8.808, 1.994, 10.834], [2.073, 2.758, 8.168], [9.386, 9.831, 15.232], [3.717, 9.412, 21.016], [9.162, 3.692, 17.141], [8.962, 8.093, 19.076], [1.965, 8.298, 21.301], [1.739, 8.112, 19.116], [6.138, 0.593, 14.498], [0.459, 2.609, 17.114], [5.77, 5.606, 17.934], [8.832, 2.212, 15.68], [5.358, 3.006, 19.189], [1.135, 2.755, 14.64], [3.748, 1.744, 18.639], [1.922, 9.263, 17.365], [3.318, 3.338, 17.104], [10.715, 0.385, 22.404], [8.964, 4.482, 22.83], [5.463, 4.482, 22.838], [7.493, 10.565, 17.572], [8.967, 1.676, 22.779], [1.967, 9.736, 22.828], [3.871, 8.982, 17.008], [5.862, 3.748, 15.16], [2.274, 5.568, 14.853], [10.714, 9.412, 21.015], [8.964, 9.734, 22.83], [5.464, 6.925, 22.78], [3.716, 5.632, 22.406], [10.712, 1.635, 20.82], [3.717, 0.381, 22.407], [1.962, 6.926, 22.773], [10.143, 4.842, 15.916], [1.961, 1.678, 22.777], [0.496, 1.536, 18.814], [10.712, 6.766, 18.647], [7.208, 8.01, 17.051], [7.215, 0.383, 22.406], [3.717, 4.162, 21.015], [8.963, 3.047, 21.304], [5.319, 0.317, 19.096], [7.211, 4.163, 21.017], [3.717, 1.635, 20.824], [5.465, 9.733, 22.834], [1.607, 4.31, 16.167], [7.21, 6.886, 20.824], [7.197, 3.205, 17.371], [7.212, 9.414, 21.014], [2.02, 2.769, 19.275], [10.714, 6.884, 20.82], [8.964, 8.298, 21.304], [7.213, 5.631, 22.408], [10.557, 1.073, 15.529], [5.282, 1.666, 17.037], [8.966, 9.127, 17.044], [1.444, 5.421, 17.904], [5.658, 9.363, 17.745], [1.968, 4.484, 22.83], [3.716, 6.886, 20.823], [5.468, 1.676, 22.782], [9.037, 2.46, 19.031], [8.966, 6.923, 22.774], [5.265, 3.894, 17.066], [7.256, 6.725, 18.67], [10.716, 4.16, 21.015], [5.465, 8.295, 21.305], [1.966, 3.046, 21.303], [10.716, 5.632, 22.403], [10.716, 7.972, 16.994], [6.94, 1.644, 18.705], [5.699, 8.083, 19.194], [5.464, 3.045, 21.307], [7.213, 1.637, 20.822], [3.545, 6.022, 18.658], [0.203, 0.84, 13.402], [3.89, 0.571, 15.224], [3.484, 10.441, 9.676], [7.39, 4.614, 14.046], [10.335, 10.55, 17.6], [1.793, 10.506, 15.757], [4.165, 4.83, 14.394], [2.245, 0.359, 18.548], [8.907, 5.505, 18.35], [9.702, 9.558, 13.31], [0.389, 6.335, 13.954], [6.873, 1.934, 15.638]]}, "run_times": ["melt and quench of 2 cells with the learned potential PET-MAD, 64 runs (157 atoms): 2,581 to 6,597 s each on 4 vCPUs (AMD EPYC, Intel Xeon).", "r²SCAN relaxation, 125 runs (157 atoms): 120 to 1,118 s each on 16 vCPUs (AMD EPYC, Intel Xeon).", "HSE06 single point, 4 runs (157 atoms): 373 to 488 s each on 16 vCPUs (AMD EPYC)."]}